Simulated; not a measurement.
{"formula": "CsAuTiSe3", "space_group": "C2/m", "property": "electric field gradients and quadrupole couplings", "method": {"name": "r²SCAN+rVV10", "program": "dft", "known_error": "These runs use's own PAW data, which differ from the ground state's."}, "notes": ["The gradients are for atoms at rest. Vzz is the tensor's principal value of largest size. A coupling is the size of eQVzz/h, for the isotope's tabulated quadrupole moment Q (Stone, IAEA, INDC(NDS)-0833, 2021). A site's number counts its element's sites in the structure's order.", "Spin–orbit coupling is left out, which can move the gradients at and beside Au. In our tests it moved some heavy elements' by next to nothing, and Bi's in Bi₂Se₃ by over half."], "caution": "The crystal's structure or ground state is in some doubt; see the notes after the results.", "structure": {"cell": {"a": 14.633, "b": 7.614, "c": 7.102, "beta": 109.29}, "sites": [["Cs", "4i", 0.1548, 0, 0.7835], ["Au", "4g", 0, 0.2781, 0], ["Ti", "4i", 0.4314, 0, 0.6417], ["Se", "4i", 0.3906, 0, 0.2829], ["Se", "8j", 0.1441, 0.2412, 0.2905]], "relaxed_in": "r²SCAN+rVV10", "starting_structure": "a guess, made by putting other elements into another crystal's structure, and relaxing or resizing it with learned potentials"}, "values": {"sites": {"Cs": {"Vzz_1e21_V_per_m2": 4.77, "asymmetry": 0.03, "isotope": "133Cs", "quadrupole_coupling_size_MHz": 0.396, "highest_NQR_line_MHz": 0.085}, "Au": {"Vzz_1e21_V_per_m2": -49.4, "asymmetry": 0.29, "Vzz_axis": "towards a neighbouring Se", "isotope": "197Au", "quadrupole_coupling_size_MHz": 654, "highest_NQR_line_MHz": 331}, "Ti": {"Vzz_1e21_V_per_m2": 2.5, "asymmetry": 0.12, "isotope": "49Ti", "quadrupole_coupling_size_MHz": 14.9, "highest_NQR_line_MHz": 3.19}, "Se1": {"Vzz_1e21_V_per_m2": 5.03, "asymmetry": 0.67}, "Se2": {"Vzz_1e21_V_per_m2": 24.2, "asymmetry": 0.04}}}, "ground_state": {"method": "r²SCAN+rVV10", "program": "dft", "energy_above_hull_meV_per_atom": 29, "magnetic_order": "none"}, "notes_on_the_results": {"notes": ["By Löwdin's projections in the DFT code, Au's d orbitals hold 9.64 electrons, and dxy + dx²−y² − (dxz + dyz)/2 − dz² is +0.20, with z along the axis of Vzz. These counts move charge from anions to cations, so they compare only between sites with like neighbours, and to about 0.03 electron. A positive imbalance makes Vzz more positive, but uneven p orbitals, which aren't counted, often outweigh it.", "The gradient at Au is less sure than the known error says. Those of linear gold(I) were 11 to 38% too small, and those of square-planar gold(III) up to 1.9 mm/s off, most of all where the measured one is near zero.", "The remaining notes are on the crystal's structure and ground state.", "At its size, the gap in r²SCAN+rVV10 is typically 20 to 40% too narrow, by our tests, and can be under half the real one."]}, "run_times": {"this_property": ["r²SCAN+rVV10 single point with electric field gradients (12 atoms, 120 k-points): 2.0 min on 4 vCPUs (Intel Xeon).", "r²SCAN+rVV10 single point (12 atoms, 120 k-points): 28 s on 16 vCPUs (AMD EPYC).", "Together these used 16 vCPU-minutes."]}}